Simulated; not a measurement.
{"formula": "YMn4B4", "space_group": "P2/c", "property": "Bader charges", "method": {"name": "r²SCAN, with Bader's analysis of the density", "program": "our DFT code", "known_error": "In our tests on over 100 crystals, our DFT code's and VASP's mean charges of an element differed by 0.01 e in the median, and by about 0.3 e at most, in perchlorates, where our DFT code's match a calculation with all the electrons."}, "notes": ["Sites are numbered by element in the order of the structure's list, and are given only where an element's atoms differ by 0.05 e or more.", "A Bader charge is not an oxidation state: in a salt it's usually smaller, and in an alloy it also counts how the atoms share the space.", "Our own script averages the atoms' charges, and gives any maximum of the density on a bond between two like atoms of a non-metal or metalloid to those atoms.", "Electrons between the atoms, as in an electride, count as an atom's unless the density has a maximum there.", "The remaining notes are on the crystal's structure and ground state.", "r²SCAN can give a metal moments that are too large, or that the real one lacks, and can choose the wrong order."], "caution": "The crystal's structure or ground state is in some doubt; see the notes after the results.", "structure": {"cell": {"a": 7.087, "b": 3.943, "c": 9.944, "beta": 134.55}, "sites": [["Y", "2e", 0, 0.2189, 0.25], ["Mn", "4g", 0.2513, 0.1333, 0.1211], ["Mn", "4g", 0.4761, 0.3683, 0.862], ["B", "4g", 0.1259, 0.3603, 0.5761], ["B", "4g", 0.4893, 0.1329, 0.0642]], "relaxed_in": "r²SCAN", "starting_structure": "a calculated one from the Alexandria database"}, "values": {"mean_charges_e": {"Y": 1.76, "Mn": 0.46, "B": -0.9}, "charges_of_unlike_sites_e": {"Mn1": 0.41, "Mn2": 0.51}, "mean_basin_volumes_Å3": {"Y": 14.5, "Mn": 10.5, "B": 10.6}}, "ground_state": {"method": "r²SCAN", "program": "our DFT code", "energy_above_hull_meV_per_atom": 78, "magnetic_order": "antiferromagnetic"}, "notes_on_the_results": {"notes": ["The remaining notes are on the crystal's structure and ground state.", "The crystal's relaxation began in space group P4_2/n with 18 atoms in the primitive cell, and didn't keep that symmetry.", "Learned potentials relaxed some other structures of this formula and put them higher, and DFT didn't calculate them, so one may still be lower.", "Against the structure on which the magnetic orders were first compared, the lowest one's relaxation strains the crystal by up to 1.8% and shifts atoms by up to 0.12 Å."]}, "run_times": {"this_property": ["Our DFT code, r²SCAN single point with Bader charges (18 atoms, 450 k-points, spin-polarised): 2.1 min on 16 vCPUs (AMD EPYC)."]}}